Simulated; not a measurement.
{"formula": "Cs2SnSeS2", "space_group": "C2/m", "property": "refractive index and optical absorption", "method": {"name": "r²SCAN+rVV10 by independent particles, moved to HSE06's gap, without excitons, local fields, phonons or spin–orbit coupling", "program": "dft", "known_error": "In our tests on 54 crystals with direct gaps over 1.2 eV, it missed the refractive index measured below the gap by 3% on average, while Abbe numbers were about a quarter too high, and absorption near the edge was often only half the measured."}, "notes": ["The onsets share the error of HSE06's gap. In our tests on 150 semiconductors to which it gave 1 to 4 eV, HSE06 missed the measured gap by 0.3 eV on average, and was up to about 1 eV too narrow in ionic ones.", "The remaining notes are on the crystal's structure and ground state.", "The gap in r²SCAN+rVV10 is typically 20 to 30% too narrow, by our tests."], "caution": "Some of these results are doubtful; see the notes after them.", "structure": {"cell": {"a": 14.285, "b": 7.308, "c": 10.319, "beta": 125.09}, "sites": [["Cs", "4i", 0.0768, 0, 0.3592], ["Cs", "4i", 0.2931, 0, 0.1697], ["Sn", "4i", 0.38, 0, 0.8115], ["Se", "4i", 0.3913, 0, 0.582], ["S", "4g", 0, 0.2516, 0], ["S", "4i", 0.201, 0, 0.7705]], "relaxed_in": "r²SCAN+rVV10", "starting_structure": "a calculated one from the Open Quantum Materials Database"}, "values": {"refractive_index_at_long_wavelengths": 2.02, "electronic_permittivity": 4.07, "refractive_index_at_589_nm": 2.11, "refractive_index_at_589_nm_by_polarisation": {"along b": 2.0, "nearly perpendicular to the bc plane": 2.12, "at 9° from c": 2.2}, "birefringence_at_long_wavelengths": 0.163, "birefringence_at_589_nm": 0.202, "abbe_number": 15, "onset_of_direct_absorption_at_1_per_μm_eV": 3.31, "onset_above_band_gap_eV": 0.21, "onset_of_direct_absorption_at_10_per_μm_eV": 3.73, "direct_absorption_at_589_nm_per_μm": 0, "efficiency_of_an_ideal_solar_cell_0.5_μm_thick_by_direct_absorption_percent": 2.0}, "ground_state": {"method": "r²SCAN+rVV10", "program": "dft", "energy_above_hull_meV_per_atom": 0, "magnetic_order": "none"}, "notes_on_the_results": {"notes": ["Every transition is moved up by 0.63 eV, which makes the least direct gap 3.22 eV, as in HSE06. The band gap in HSE06 is 3.10 eV, and without phonons nothing is absorbed between the two.", "The transition across r²SCAN+rVV10's least direct gap, at Γ, is forbidden or nearly so: its Kane energy 2|p|²/m is under 0.01 eV. The first transition at that point whose mean Kane energy is 1 eV or more lies 0.07 eV higher.", "Some polarisation reaches 1 per μm at 3.29 eV, and at 3.57 eV all of them do, a spread of 0.28 eV. The first polarisation lies nearly perpendicular to the bc plane and the last at 18° from c, 78° apart.", "Up to 10 eV, the mean ε₂, smoothed by 0.1 eV, has peaks of 2.8 at 4.5 eV, 5.3 at 5.7 eV, 7.0 at 6.7 eV and 6.1 at 7.5 eV.", "Sunlight (AM1.5G) offers 1.3 mA/cm² above the band gap of 3.10 eV, of which a film 500 nm thick on a mirror, with no reflection at its front, absorbs 0.8 by direct transitions. With only the radiative loss of a perfect absorber with that gap, a film's efficiency would be 2.0%.", "Spin–orbit coupling, which is left out, narrows the least direct gap by 0.07 eV, and may move the onsets by as much."]}, "run_times": {"this_property": ["HSE06 single point with band energies (12 atoms, 30 k-points, bands at 5 k-points): 25 s on 16 vCPUs (Intel Xeon).", "r²SCAN+rVV10 single point with independent-particle optics (12 atoms, 45 k-points, 135 bands, k·p interpolation between the k-points): 53 s on 4 vCPUs (AMD EPYC).", "r²SCAN+rVV10 single point with independent-particle optics (12 atoms, 45 k-points, 1 k-point for the optics, 30 empty bands): 56 s on 4 vCPUs (Intel Xeon).", "Together these used 14 vCPU-minutes."]}}